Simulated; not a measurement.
{"formula": "C20H12N2O4Pb", "space_group": "P-1", "property": "effective masses", "method": {"name": "r²SCAN+rVV10 without spin–orbit coupling or phonons, as the bare bands' conductivity masses, averaged over each edge's carriers at 300 K", "program": "The DFT code and BoltzTraP2 26.3.1"}, "notes": ["A carrier's mass is the harmonic mean over directions.", "The distance to the next band is the least at one k-point, among the states within 0.1 eV of the edge.", "Spin–orbit coupling on its heavy atoms can change the masses markedly.", "Values are capped at 50 mₑ. A heavier mass is only rough, and the interpolation's noise can make it far too light.", "Coordinates of k are in the reciprocal axes of the conventional cell.", "The remaining notes are on the crystal's structure and ground state.", "The gap in r²SCAN+rVV10 is typically 20 to 30% too narrow, by our tests."], "caution": "Some of these results are doubtful; see the notes after them.", "values": {"electron_mass_mₑ": 4.1, "electron_masses_by_direction_mₑ": {"at 6° from a": 1.8, "at 19° from [1−10]": 5.8, "normal to the ab plane": "over 50"}, "electron_density_of_states_mass_mₑ": 4.4, "effective_density_of_conduction_states_at_300_K_per_cm3": 2.3e+20, "conduction_bottom_at": "zone-boundary point k = (0, 0.5, 0.5)", "distance_to_the_next_conduction_band_eV": 0.17, "hole_mass_mₑ": 4.4, "hole_masses_by_direction_mₑ": {"at 12° from [1−10]": 1.7, "at 13° from a": 17, "at 4° from the normal to the ab plane": 37}, "hole_density_of_states_mass_mₑ": 5.9, "effective_density_of_valence_states_at_300_K_per_cm3": 3.6e+20, "valence_top_at": "zone-boundary point k = (0, 0.5, 0.5)", "distance_to_the_next_valence_band_eV": 0.02}, "structure": {"cell": {"a": 7.437, "b": 9.813, "c": 13.014, "alpha": 67.5, "beta": 82.45, "gamma": 71.07}, "sites": [["N", "2i", 0.0514, 0.2488, 0.201], ["N", "2i", 0.1966, 0.854, 0.8683], ["H", "2i", 0.0713, 0.2875, 0.7844], ["H", "2i", 0.0621, 0.4755, 0.5714], ["H", "2i", 0.1461, 0.2409, 0.5224], ["H", "2i", 0.1602, 0.2873, 0.3202], ["H", "2i", 0.1926, 0.8261, 0.174], ["H", "2i", 0.2903, 0.3856, 0.8465], ["H", "2i", 0.4121, 0.9524, 0.8389], ["H", "2i", 0.4249, 0.9305, 0.0363], ["H", "2i", 0.4006, 0.4373, -0.008], ["H", "2i", 0.3886, 0.4123, 0.1933], ["H", "2i", 0.3666, 0.6359, 0.3313], ["H", "2i", 0.4836, 0.0694, 0.5452], ["Pb", "2i", 0.1588, 0.8879, 0.6551], ["C", "2i", 0.0682, 0.2826, 0.8693], ["C", "2i", 0.0733, 0.7928, 0.9427], ["C", "2i", 0.0557, 0.2614, 0.0936], ["C", "2i", 0.0666, 0.7802, 0.0551], ["C", "2i", 0.1887, 0.3354, 0.9032], ["C", "2i", 0.1835, 0.3278, 0.0152], ["C", "2i", 0.1689, 0.3013, 0.2333], ["C", "2i", 0.1964, 0.8317, 0.0887], ["C", "2i", 0.2061, 0.3988, 0.5804], ["C", "2i", 0.2223, 0.8992, 0.3749], ["C", "2i", 0.2543, 0.2673, 0.5536], ["C", "2i", 0.2873, 0.5807, 0.6448], ["C", "2i", 0.3162, 0.9027, 0.9019], ["C", "2i", 0.3224, 0.8918, 0.012], ["C", "2i", 0.3036, 0.3847, 0.0518], ["C", "2i", 0.2969, 0.3718, 0.1611], ["C", "2i", 0.3422, 0.4348, 0.6211], ["C", "2i", 0.422, 0.795, 0.3908], ["C", "2i", 0.4412, 0.1719, 0.5666], ["C", "2i", 0.4727, 0.6638, 0.3626], ["O", "2i", 0.1397, 0.6864, 0.5965], ["O", "2i", 0.1136, 0.8871, 0.3149], ["O", "2i", 0.1697, 0.9997, 0.4211], ["O", "2i", 0.3857, 0.5935, 0.7101]], "relaxed_in": "r²SCAN+rVV10", "starting_structure": "a measured one from the Crystallography Open Database"}, "ground_state": {"method": "r²SCAN+rVV10", "program": "dft", "energy_above_hull_meV_per_atom": 181, "magnetic_order": "none"}, "notes_on_the_results": {"notes": ["Electrons, whose edge lies at the zone-boundary point k = (0, 0.5, 0.5): 1.82 mₑ at 6° from a, 5.78 at 19° from [1−10] and 1200 normal to the ab plane, with a harmonic mean of 4.14. Their density-of-states mass, with all bands and valleys, is 4.42 mₑ. At the edge's own wavevector, the next band lies 0.28 eV higher. Among the states within 0.1 eV of the edge, that vertical distance falls to about 0.17 eV."], "on_the_method": {"known_error": "We have no test on bands as narrow as its electrons' and holes', whose masses depend strongly on the functional, and whose real carriers often hop as small polarons."}}, "run_times": {"this_property": ["r²SCAN+rVV10 single point with band energies, 5 runs (78 atoms, 18 k-points): from 24 s (bands at 38 k-points) to 83 s (bands at 320 k-points) on 16 vCPUs (AMD EPYC), summing to 5.2 min.", "BoltzTraP2, band interpolation and Boltzmann transport (78 atoms, 6 bands, 501 irreducible k-points): 7 s on 4 vCPUs (AMD EPYC).", "Together these used 83 vCPU-minutes."]}}